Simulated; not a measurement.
{"property": "core-level binding energies and their shifts (XPS)", "surface": "bare rutile TiO₂(110)", "species": "Hf(NMe2)4 (tetrakis(dimethylamido)hafnium), after a reaction on the surface. It is split into C6H18HfN3 (bonded to the surface's O and Ti) and C2H6N (bonded to the surface's Ti). Within the adsorbate 1 Hf–N bond opened. Within the slab 1 Ti–O bond opened.", "structure_from": "r²SCAN+rVV10 in our DFT code relaxed it, after a search with a learned potential. That search was for the whole adsorbate and met this product on the way, so other products may lie lower, and the barrier to it wasn't calculated. In that functional it lies at -4.21 eV from the clean slab and the free adsorbate.", "series": ["Core levels of the products of the adsorption of compounds of Hf on bare rutile TiO₂(110), changing the ligands", "Core levels of the products of the adsorption of the compounds M(NMe2)4 on bare rutile TiO₂(110), changing the central atom M", "Core levels of the products of the adsorption of Hf(NMe2)4 on the bare (110) faces of rutile oxides, changing the metal", "Core levels of the products of the adsorption of Hf(NMe2)4 on bare TiO₂ and SrTiO₃, changing the form and face", "Core levels of the products of the adsorption of Hf(NMe2)4 on rutile TiO₂(110), changing how the surface is ended"], "slab": "The slab was cut from the bulk crystal, with 3 trilayers, of which the lowest is held. Its back has split water, which stands in for the crystal below. Here its cell has 78 O, 36 H, 36 Ti, Hf, 8 C and 4 N in all, on 1.15 nm², which makes 0.87 of the added species per nm². Binding on this face swings with the number of layers. On the bare slab, split water is bound about 0.1 eV (8%) more strongly than the mean for six and seven layers, and NH₃ within 2% of it. The slab's highest filled level lies in its lower half, about 0.3 eV inside the upper half's gap.", "definition": "A binding energy is the energy that takes one electron out of that atom's core shell, with the other electrons relaxed and the nuclei held, as in the main line of an X-ray photoelectron spectrum (XPS). It counts from the clean face's vacuum level, with the substrate's own lines held where they are on the clean face, as spectra are aligned in practice. A measured spectrum counts from the sample's Fermi level, and so lies several eV lower, so it's the distances between the lines here, the substrate's included, that compare with one. A shift is this line less the other, so that a positive one is a higher binding energy. Its initial-state part is the change in the depth of the shell's Kohn–Sham level without a hole, and its final-state part is the rest, which is negative where the hole is better screened. Satellites, multiplets and vibrations are left out.", "method": "Plane-wave PAW DFT in VASP 6.6.1, in r²SCAN, HSE06 and PBEsol, all on that one structure, with a cutoff of 450 eV, real-space projectors, Gaussian smearing of 0.05 eV, a shifted 2×2 mesh, and the Coulomb kernel cut off across the vacuum. The PAW files are O, H, Ti_sv, Hf_sv_GW, C and N_GW. Each energy is the difference of two self-consistent total energies, with and without the hole (ΔSCF). The hole is spherical and has no spin, and the rest of the core is frozen. The runs have no spin. The electron leaves the slab. Our own classical correction turns the thin slab, with a hole in every cell, into a thick solid with one hole. It treats the hole as a charge in a layered dielectric (after Komsa and Pasquarello, Phys. Rev. Lett. 110, 095505, 2013), whose permittivity is the slab's own answer to a field in r²SCAN. With a hole the bands' fillings are held, with few or no empty bands, so VASP's warnings of too few bands and of their order are expected. The energy is minimised until a step gains under 3 meV, or for at most 16 steps (twice, if those still gain over 30), in PBEsol from the ground state's orbitals, and then in each other functional from the last one's. That aims at the state which grows out of the ground state, though where the hole pulls an empty level down, electrons can drift into it. HSE06 took one point of that mesh, plus r²SCAN's change from there to the whole mesh. Charges are Bader's, from critic2, and count the hole's own. They're only a rough guide to a shift, since a hole makes its atom's basin swell, and the border between two atoms of one element moves easily. So a species' gain of Bader electrons overstates what the hole draws from the slab, most of all where its atom is bonded to the surface. A bond here is a distance within about 0.4 Å of the sum of two covalent radii.", "scale": "The calculation gives only differences, so each functional is made to match one measured line of each element, which no shift depends on: Hf 4f7/2 at 14.2 eV from the Fermi level in hafnium (as given by the X-Ray Data Booklet), with HSE06 made to match r²SCAN on HfCl4 gas instead; N 1s at 405.52 eV in NH3 gas (as given by Jana and Herbert, 2023); C 1s at 290.84 eV in CH4 gas (as given by Wang and Chong, 2025); Ti 2p3/2 at 453.8 eV from the Fermi level in titanium (as given by the X-Ray Data Booklet), with HSE06 made to match r²SCAN on TiCl4 gas instead; O 1s at 539.9 eV in H2O gas (as given by Ozaki et al., 2016). ", "known_errors": "Our lab check was on OH, water and small molecules on oxides, half of them on TiO₂. r²SCAN missed 14 measured shifts between two lines of one element in one sample by 0.30 eV on average, or 11% of their mean size (HSE06 by 0.31 eV and PBEsol by 0.29 eV), and by 1.1 at most, and had the right sign in 14 of the 14 of 0.2 eV or more. It missed 4 distances between lines of unlike elements by 0.34 eV on average, or 0.16% (HSE06 by 0.26 eV and PBEsol by 0.53 eV), and by 0.5 at most. That met our own marks. It had no case like this one, with such a species on this sort of substrate, so these values' errors may be larger. A transition metal's own line in a compound is less sure: r²SCAN missed 6 measured shifts of Ti, Cr, Fe and Co between gases by 0.45 eV on average, or 18% (HSE06 by 0.30 eV). The scale of Hf and Ti is set in a metallic crystal, and carries over to other materials less well. On such scales r²SCAN's binding energies of gases were off from measurements by -0.1 to +0.1 eV for Sn, -1.2 to -0.3 eV for Ti, -1.1 to -0.3 eV for Cr, +0.3 to +0.4 eV for Fe and +0.2 to +0.9 eV for Co (at most 0.3%), and no other element was tested. A distance between such a line and another element's has that error too, and shifts between like compounds should be surer. On the molecules by which we chose the PAW files, r²SCAN's shifts differed on average from those of all-electron PySCF, whose whole core relaxes, by 0.04 eV for Hf (2%; 3 molecules; 0.25 eV in the final-state part alone), 0.04 eV for N (1%; 8 molecules; 0.02 eV in the final-state part alone), 0.05 eV for C (1%; 10 molecules; 0.03 eV in the final-state part alone), 0.09 eV for Ti (3%; 3 molecules; 0.10 eV in the final-state part alone) and 0.03 eV for O (2%; 8 molecules; 0.05 eV in the final-state part alone). In tests on a few insulators and semiconductors, a line moved by 0.03 eV on average and 0.16 at most with the holes twice as far apart, at the same coverage (21 holes, in PBEsol); by 0.03 eV on average and 0.10 at most with a thicker slab (9 holes, in PBEsol); by 0.01 eV on average and 0.08 at most with a finer k-mesh (15 holes, in PBEsol); by 0.03 eV on average and 0.13 at most with a cutoff of 600 eV and exact projectors (9 holes, in r²SCAN). Between our thin slabs of one compound, the distance of the substrate's own lines from each other varies by up to about 0.4 eV (0.7 in SrTiO₃). No shift of a surface species from a free molecule was checked against measurements, and such a one also has the error of the face's vacuum level. The lines are for this coverage, and include the field of the species in the other cells. In three PBEsol tests outside metals, a quarter of the coverage moved a line by 0.14 to 0.37 eV, or 14 to 27% of the species' change to the vacuum level. A line also depends on its structure: bonds 0.02 Å shorter moved one molecule's Hf 4f by 0.22 eV.", "substrate": {"about": "Its own lines are of a hole on one atom near the clean slab's middle, which is only 4 Å under its outermost atoms, moved by their initial-state shifts to the mean of that element's atoms there.", "binding_energy_eV": {"Ti 2p3/2": {"r²SCAN": 463.75, "HSE06": 464.07, "PBEsol": 463.3}, "O 1s": {"r²SCAN": 536.06, "HSE06": 536.14, "PBEsol": 536.12}}, "standard_deviation_of_those_atoms'_levels_in_r²SCAN_eV": {"Ti": 0.2, "O": 0.26}, "electronic_permittivity_in_the_slab's_middle_in_r²SCAN": 6.2, "change_of_the_vacuum_level_from_the_clean_face's_in_r²SCAN_eV": -1.69}, "lines": [{"line": "Hf 4f7/2", "atom": "Hf1", "which_is": "Hf in C6H18HfN3, bonded to 3 N, and to 3 O of the surface", "atoms_like_it_with_itself": 1, "bond_lengths_ang": {"N": [2.03, 2.24, 2.26], "surface O": [2.07, 2.11, 2.29]}, "height_over_the_clean_face's_outermost_heavy_atom_ang": 1.0, "binding_energy_eV": {"r²SCAN": 22.06, "HSE06": 22.09, "PBEsol": 21.68}, "shifts": [{"from": "free Hf(NMe2)4's Hf bonded to 4 N", "eV": {"r²SCAN": 1.87, "HSE06": 1.9, "PBEsol": 1.76}, "initial-state_part_in_r²SCAN_eV": 2.98, "final-state_part_in_r²SCAN_eV": -1.11}], "in_r²SCAN": {"bader_charge_without_and_with_the_hole_e": [2.52, 2.58], "species'_gain_of_bader_electrons_with_the_hole": 0.43, "correction_for_the_hole's_images_already_included_eV": 3.01}}, {"line": "N 1s", "atom": "N2", "which_is": "N in C6H18HfN3, bonded to 2 C and Hf, and to Ti of the surface", "atoms_like_it_with_itself": 2, "bond_lengths_ang": {"C": [1.47, 1.47], "Hf": [2.26], "surface Ti": [2.21]}, "height_over_the_clean_face's_outermost_heavy_atom_ang": 1.0, "binding_energy_eV": {"r²SCAN": 403.91, "HSE06": 404.04, "PBEsol": 404.0}, "shifts": [{"from": "free Hf(NMe2)4's N bonded to 2 C and Hf", "eV": {"r²SCAN": 0.95, "HSE06": 1.03, "PBEsol": 0.88}, "initial-state_part_in_r²SCAN_eV": 2.43, "final-state_part_in_r²SCAN_eV": -1.48}], "in_r²SCAN": {"bader_charge_without_and_with_the_hole_e": [-1.3, -1.21], "species'_gain_of_bader_electrons_with_the_hole": 0.28, "range_of_the_like_atoms'_initial-state_shifts_from_this_one_eV": [0.0, 0.06], "correction_for_the_hole's_images_already_included_eV": 2.96}}, {"line": "C 1s", "atom": "C3", "which_is": "C in C6H18HfN3, bonded to 3 H and N", "atoms_like_it_with_itself": 6, "bond_lengths_ang": {"H": [1.08, 1.1, 1.1], "N": [1.47]}, "height_over_the_clean_face's_outermost_heavy_atom_ang": 1.5, "binding_energy_eV": {"r²SCAN": 291.05, "HSE06": 291.12, "PBEsol": 290.95}, "shifts": [{"from": "free Hf(NMe2)4's C bonded to 3 H and N (the mean of 8 such atoms, at 290.92 eV in r²SCAN, which lie from 290.85 to 290.98)", "eV": {"r²SCAN": 0.14, "HSE06": 0.18, "PBEsol": 0.06}, "initial-state_part_in_r²SCAN_eV": 1.6, "final-state_part_in_r²SCAN_eV": -1.46}], "in_r²SCAN": {"bader_charge_without_and_with_the_hole_e": [0.32, -0.8], "species'_gain_of_bader_electrons_with_the_hole": 0.2, "range_of_the_like_atoms'_initial-state_shifts_from_this_one_eV": [-0.21, 0.31], "correction_for_the_hole's_images_already_included_eV": 3.01}}, {"line": "N 1s", "atom": "N4", "which_is": "N in C2H6N, bonded to 2 C, and to Ti of the surface", "atoms_like_it_with_itself": 1, "bond_lengths_ang": {"C": [1.45, 1.45], "surface Ti": [1.88]}, "height_over_the_clean_face's_outermost_heavy_atom_ang": 1.0, "binding_energy_eV": {"r²SCAN": 403.69, "HSE06": 403.78, "PBEsol": 403.8}, "shifts": [{"from": "free Hf(NMe2)4's N bonded to 2 C and Hf", "eV": {"r²SCAN": 0.73, "HSE06": 0.78, "PBEsol": 0.68}, "initial-state_part_in_r²SCAN_eV": 2.41, "final-state_part_in_r²SCAN_eV": -1.68}], "in_r²SCAN": {"bader_charge_without_and_with_the_hole_e": [-1.21, -1.17], "species'_gain_of_bader_electrons_with_the_hole": 0.42, "correction_for_the_hole's_images_already_included_eV": 2.91}}, {"line": "N 1s", "atom": "N5", "which_is": "N in C6H18HfN3, bonded to 2 C and Hf", "atoms_like_it_with_itself": 1, "bond_lengths_ang": {"C": [1.45, 1.45], "Hf": [2.03]}, "height_over_the_clean_face's_outermost_heavy_atom_ang": 2.9, "binding_energy_eV": {"r²SCAN": 403.79, "HSE06": 403.85, "PBEsol": 403.91}, "shifts": [{"from": "free Hf(NMe2)4's N bonded to 2 C and Hf", "eV": {"r²SCAN": 0.84, "HSE06": 0.85, "PBEsol": 0.78}, "initial-state_part_in_r²SCAN_eV": 1.95, "final-state_part_in_r²SCAN_eV": -1.11}], "in_r²SCAN": {"bader_charge_without_and_with_the_hole_e": [-1.3, -1.2], "species'_gain_of_bader_electrons_with_the_hole": 0.28, "correction_for_the_hole's_images_already_included_eV": 3.25}}, {"line": "C 1s", "atom": "C6", "which_is": "C in C2H6N, bonded to 3 H and N", "atoms_like_it_with_itself": 2, "bond_lengths_ang": {"H": [1.09, 1.1, 1.1], "N": [1.45]}, "height_over_the_clean_face's_outermost_heavy_atom_ang": 1.8, "binding_energy_eV": {"r²SCAN": 291.19, "HSE06": 291.24, "PBEsol": 291.12}, "shifts": [{"from": "free Hf(NMe2)4's C bonded to 3 H and N (the mean of 8 such atoms, at 290.92 eV in r²SCAN, which lie from 290.85 to 290.98)", "eV": {"r²SCAN": 0.27, "HSE06": 0.3, "PBEsol": 0.23}, "initial-state_part_in_r²SCAN_eV": 1.58, "final-state_part_in_r²SCAN_eV": -1.31}], "in_r²SCAN": {"bader_charge_without_and_with_the_hole_e": [0.33, -0.73], "species'_gain_of_bader_electrons_with_the_hole": 0.25, "range_of_the_like_atoms'_initial-state_shifts_from_this_one_eV": [0.0, 0.08], "correction_for_the_hole's_images_already_included_eV": 3.05}}, {"line": "Ti 2p3/2", "atom": "Ti7", "which_is": "surface Ti bonded to 5 O, and to N of the species", "atoms_like_it_with_itself": 1, "bond_lengths_ang": {"O": [1.94, 1.94, 1.98, 2.03, 2.4], "species N": [1.88]}, "height_over_the_clean_face's_outermost_heavy_atom_ang": -0.9, "doubt": "Its energy was slow to settle, probably as electrons drifted into a level that the hole pulls down. So every functional's value may include some or all of that transfer, and a measured line may be split, or lie higher. ", "binding_energy_eV": {"r²SCAN": 463.37, "HSE06": 463.57, "PBEsol": 463.03}, "shifts": [{"from": "the substrate's own line", "eV": {"r²SCAN": -0.38, "HSE06": -0.5, "PBEsol": -0.27}, "initial-state_part_in_r²SCAN_eV": -0.43, "final-state_part_in_r²SCAN_eV": 0.05}], "in_r²SCAN": {"bader_charge_without_and_with_the_hole_e": [2.24, 2.01], "correction_for_the_hole's_images_already_included_eV": 2.93}}, {"line": "Ti 2p3/2", "atom": "Ti8", "which_is": "surface Ti bonded to 5 O, and to N of the species", "atoms_like_it_with_itself": 2, "bond_lengths_ang": {"O": [1.91, 1.92, 1.98, 1.99, 2.0], "species N": [2.21]}, "height_over_the_clean_face's_outermost_heavy_atom_ang": -1.2, "doubt": "Its energy was slow to settle, probably as electrons drifted into a level that the hole pulls down. So every functional's value may include some or all of that transfer, and a measured line may be split, or lie higher. ", "binding_energy_eV": {"r²SCAN": 463.77, "HSE06": 464.15, "PBEsol": 463.36}, "shifts": [{"from": "the substrate's own line", "eV": {"r²SCAN": 0.03, "HSE06": 0.08, "PBEsol": 0.06}, "initial-state_part_in_r²SCAN_eV": 0.17, "final-state_part_in_r²SCAN_eV": -0.14}], "in_r²SCAN": {"bader_charge_without_and_with_the_hole_e": [2.3, 2.05], "range_of_the_like_atoms'_initial-state_shifts_from_this_one_eV": [0.0, 0.06], "correction_for_the_hole's_images_already_included_eV": 2.85}}, {"line": "O 1s", "atom": "O9", "which_is": "surface O bonded to 3 Ti, and to Hf of the species", "atoms_like_it_with_itself": 1, "bond_lengths_ang": {"Ti": [1.96, 1.99, 2.17], "species Hf": [2.29]}, "height_over_the_clean_face's_outermost_heavy_atom_ang": -1.2, "binding_energy_eV": {"r²SCAN": 536.25, "HSE06": 536.38, "PBEsol": 536.28}, "shifts": [{"from": "the substrate's own line", "eV": {"r²SCAN": 0.19, "HSE06": 0.23, "PBEsol": 0.16}, "initial-state_part_in_r²SCAN_eV": 0.04, "final-state_part_in_r²SCAN_eV": 0.15}], "in_r²SCAN": {"bader_charge_without_and_with_the_hole_e": [-1.26, -0.81], "correction_for_the_hole's_images_already_included_eV": 2.8}}, {"line": "O 1s", "atom": "O10", "which_is": "surface O bonded to 2 Ti, and to Hf of the species", "atoms_like_it_with_itself": 2, "bond_lengths_ang": {"Ti": [1.96, 2.02], "species Hf": [2.11]}, "height_over_the_clean_face's_outermost_heavy_atom_ang": 0.0, "binding_energy_eV": {"r²SCAN": 535.88, "HSE06": 535.95, "PBEsol": 535.95}, "shifts": [{"from": "the substrate's own line", "eV": {"r²SCAN": -0.18, "HSE06": -0.19, "PBEsol": -0.16}, "initial-state_part_in_r²SCAN_eV": -0.32, "final-state_part_in_r²SCAN_eV": 0.14}], "in_r²SCAN": {"bader_charge_without_and_with_the_hole_e": [-1.22, -0.78], "correction_for_the_hole's_images_already_included_eV": 2.83}}], "agreement_of_the_functionals": {"shifts_whose_sign_they_agree_on": 8, "shifts_whose_sign_they_disagree_on": 0, "other_shifts_within_0.1_eV_of_zero_in_one_or_more": 2, "their_mean_span": "0.10 eV, or 19% of the shifts' mean size"}, "clean_face's_top_atoms'_binding_energies_in_r²SCAN_eV": ["O bonded to 2 Ti, 0.0 Å deep: 535.33", "Ti bonded to 6 O, 1.1 Å deep: 463.20", "O bonded to 3 Ti, 1.1 Å deep: 536.12", "Ti bonded to 5 O, 1.4 Å deep: 463.79", "O bonded to 3 Ti, 2.6 Å deep: 535.43"], "structure": {"about": "In Å, with z along the outward normal. The atoms with lines are numbered, and the rest of the species and the slab's nearest atoms follow.", "cell_ang": [[10.972, 0.0, 0.0], [3.312, 10.46, 0.0], [0.0, 0.0, 25.0]], "atoms": ["Hf1 0.00 0.00 0.00", "N2 0.36 2.23 -0.02", "C3 1.71 2.45 0.54", "N4 1.55 -4.56 0.01", "N5 0.58 -0.42 1.90", "C6 2.75 -4.60 0.82", "Ti7 1.52 -4.60 -1.88", "Ti8 0.10 2.45 -2.20", "O9 -0.40 0.52 -2.19", "O10 -0.38 -1.79 -1.05", "C -0.49 3.16 0.73", "H -0.60 2.84 1.77", "H -0.03 4.16 0.73", "H -1.47 3.27 0.28", "H 2.09 3.44 0.24", "H 2.44 1.71 0.24", "H 1.65 2.45 1.63", "C -2.73 -0.96 0.62", "N -2.22 0.30 0.04", "C -3.04 1.34 0.69", "H -3.74 -1.19 0.24", "H -2.11 -1.82 0.40", "H -2.81 -0.86 1.70", "H -2.95 2.30 0.22", "H -2.79 1.43 1.76", "H -4.10 1.06 0.62", "C 0.37 -4.52 0.86", "H 0.39 -3.62 1.49", "H 0.35 -5.40 1.52", "H -0.55 -4.50 0.27", "H 2.77 -3.75 1.51", "H 2.77 -5.52 1.41", "H 3.65 -4.58 0.21", "C 1.87 -0.99 2.24", "C -0.18 -0.06 3.08", "H 2.43 -1.24 1.34", "H 2.47 -0.28 2.83", "H 1.75 -1.90 2.85", "H -1.12 0.42 2.82", "H -0.41 -0.94 3.70", "H 0.38 0.65 3.72", "O 0.54 4.30 -2.08", "O 2.01 2.31 -2.26", "O -0.40 -4.42 -2.10", "O 3.44 -4.65 -2.16", "Ti -2.36 0.65 -2.21", "Ti -1.64 -2.83 -2.13", "O -1.87 2.53 -2.04", "O 0.98 -6.48 -2.17", "O 0.04 2.45 -4.20", "Ti 0.87 -1.21 -2.53", "O 2.00 -2.65 -2.20", "O 1.79 -0.15 -1.03", "O 3.36 -7.09 -1.06", "O 4.33 1.52 -1.02", "O -1.90 5.08 -1.04", "O 1.49 -4.55 -4.28", "O -2.77 -3.67 -1.01", "O -0.42 -2.00 -3.60", "O -2.82 -1.24 -2.25", "Ti 3.19 0.68 -2.12", "O -4.27 0.78 -2.08", "O -2.35 0.69 -4.19", "Ti 2.44 4.19 -2.51", "O 2.02 -0.21 -3.60"]}, "run_times": ["the ground state of a slab in VASP, in PBEsol and then r²SCAN, with its answer to a field (163 atoms): 1,984 s on 16 vCPUs (Intel Xeon).", "the ground state of a slab in VASP, in PBEsol and then r²SCAN and then HSE06 (163 atoms): 6,705 s on 16 vCPUs (Intel Xeon).", "a core hole of a slab in VASP, in PBEsol and then r²SCAN, 10 runs (163 atoms): 768 to 1,798 s each on 16 vCPUs (AMD EPYC, Intel Xeon).", "a core hole of a slab in VASP, in PBEsol and then r²SCAN and then HSE06, 10 runs (163 atoms): 3,119 to 4,498 s each on 16 vCPUs (AMD EPYC, Intel Xeon)."]}